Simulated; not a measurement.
{"formula": "Cd4Te3S", "space_group": "Pmm2", "property": "point defect", "of": {"defect": "Tm on Cd's site", "site": ["Cd", "1b", 0, 0.5, 0.0561]}, "method": {"name": "HSE06 supercell at one k-point, with the atoms held where r²SCAN+rVV10 left them after a search in PBEsol, and corrected for its size, with the 4f electrons of Tm held in the core, as many as Tm³⁺ has", "program": "VASP 6.6.1, with our DFT code for the band gap and the permittivities, and pydefect 0.10.1 for the correction", "known_error": "This sort of defect wasn't checked systematically, but donors' levels deeper than 0.1 eV were 0.3 eV from measured ones on average, and anion vacancies' 0.5 eV; any level at which the 4f shell of Tm gains or loses an electron is missing, and so is any charge that needs one."}, "notes": ["Charges from +1 to −1 were calculated, in a supercell of 48 atoms whose images lie 11.0 Å apart. There, at one mean-value k-point, away from Γ, VASP relaxed 13 defect structures with PBEsol, and then, with r²SCAN+rVV10, the best at each charge that the defect held. A relaxation stops, often at its first step in the second functional, once it is predicted to gain under 4 meV more in the first or 8 meV in the second, and that gain is counted. One that runs out of steps may have up to 50 meV left. The size correction (after Kumagai and Oba) uses a static permittivity of 10.3 to 10.6 by axis. Of three sites it is on the one that is lowest at a charge of +1, by 0.36 and 0.74 eV in PBEsol. Its other charges were started only there, and on another site its levels may differ.", "Only the nearest neighbours are listed, so longer bonds may be left out.", "A shallow level's depth isn't the hybrid's own, since the model takes its mass and permittivity from the study in r²SCAN.", "The remaining notes are on the crystal's structure and ground state.", "Without spin–orbit coupling, a narrow gap in r²SCAN+rVV10 of a compound of Sb, Te, Hg or Tl can be too wide as well as too narrow.", "With spin–orbit coupling a gap in r²SCAN+rVV10 is usually too narrow, so it needn't be nearer the real one than the gap without."], "caution": "Some of these results are doubtful; see the notes after them.", "values": {"host_band_gap_eV": 1.35, "stable_charges": [1, 0], "transition_levels": [{"charges": "+1/0", "above_valence_band_eV": 1.34, "below_conduction_band_eV": 0.01, "kind": "shallow donor"}]}, "structure": {"cell": {"a": 4.493, "b": 9.017, "c": 6.305}, "sites": [["Cd", "1a", 0, 0, 0], ["Cd", "1b", 0, 0.5, 0.0561], ["Cd", "2h", 0.5, 0.2697, 0.4989], ["Te", "1c", 0.5, 0, 0.2673], ["Te", "2g", 0, 0.2628, 0.7653], ["S", "1d", 0.5, 0.5, 0.2623]], "relaxed_in": "r²SCAN+rVV10", "starting_structure": "a calculated one, made by putting other elements into a structure from the Materials Project or the Crystallography Open Database and relaxing it with the learned potential PET-OMat"}, "ground_state": {"method": "r²SCAN+rVV10", "program": "our DFT code", "energy_above_hull_meV_per_atom": 21, "magnetic_order": "none"}, "notes_on_the_results": {"notes": ["VASP then ran HSE06 on two of the defect's structures and on the perfect cell, with the atoms held. Those are the states that were stable in r²SCAN or might become so, and the hybrid hasn't tested any other charge. The valence-band top is the perfect cell's highest level, moved by r²SCAN's step from its k-point to the true top, and the gap of 1.3 eV is HSE06's by our DFT code. These values leave out spin–orbit coupling, which narrows the ground state's gap by 0.18 eV.", "As the Fermi level rises through the gap, the defect's charge goes from +1 to 0. (+1/0) is shallow: no deeper state of its electron was found, and a hydrogen-like model with a calculated band mass of 0.12 free-electron masses binds it by roughly 0.015 eV. No negative state was found to be stable in the gap.", "Counting from the valence-band top, the study from r²SCAN+rVV10's energies, in the same gap, has (+1/0) shallow, about 0.015 eV from the conduction-band bottom by a hydrogen-like model.", "At a charge of +1, it has 2 S at 2.59 Å and 2 Te at 2.91 Å, where Cd had 2 S at 2.60 Å and 2 Te at 2.82 Å.", "In HSE06 some of the charge is in a band at a charge of 0, so that state is left out.", "The 4f electrons of Tm are held in the core, so any band edge, level or trapping that they would bring is left out. At a charge of −1 the extra electrons spread widely from each of the search's usual starting structures that settled in PBEsol, whose conduction band lies too low. So four distorted starting structures were relaxed again at a k-point where that band lies 0.47 eV higher. The lowest structure that kept those electrons localised was relaxed in r²SCAN+rVV10 at the usual k-point, and kept them there too.", "These further numbers aren't settled. A state at a charge of 0 isn't counted, since some of the charge is in a band. If it is counted, then by HSE06's own states, at +1 and 0, (+1/0) lies 0.74 eV inside the conduction band. The energy of so spread an electron depends on the cell. At its one k-point, the perfect crystal's lowest empty level lies 1.03 eV above the conduction-band bottom, and the electron gains up to 0.09 eV by exchange with itself.", "The remaining notes are on the crystal's structure and ground state.", "Another structure of this formula, one from Alexandria in space group Pmn2_1, lies 7 meV per atom below the crystal."]}, "run_times": {"this_property": ["Our DFT code, r²SCAN single point, 2 runs (8 atoms): 12 s (140 k-points) and 21 s (36 k-points) on 4 vCPUs (AMD EPYC).", "Our DFT code, r²SCAN single point with band energies, 4 runs (8 atoms): from 11 s (96 k-points, bands at 4 k-points) to 65 s (96 k-points, bands at 108 k-points) on 4 vCPUs, summing to 2.3 min.", "Our DFT code, HSE06 single point (8 atoms, 72 k-points): 81 s on 16 vCPUs (AMD EPYC).", "Our DFT code, r²SCAN DFPT Γ-point phonons, permittivity and Born charges with their ground state (8 atoms, 96 k-points, 350-point k-mesh for the density and further k-points of its own for the field's response): 9.9 min on 4 vCPUs (Intel Xeon Platinum 8488C).", "pydefect, finite-size charge corrections, 14 runs: 2 to 3 s each on 4 vCPUs (AMD EPYC), summing to 34 s.", "Its runs, timed or not, include those on the perfect crystal, and the semilocal search for the defect's structures."]}}